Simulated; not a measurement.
{"formula": "Ba(AsF6)(BF4)", "space_group": "Pnma", "property": "large polarons", "method": {"name": "r²SCAN, by Fröhlich's model and Feynman's solution of it, from the band masses, the Born charges and the vibrations at Γ", "program": "dft", "known_error": "In our tests on six simple semiconductors and halides, the electrons' coupling lay within 20% of the value that follows from measurements in five (listed by Devreese, arXiv:cond-mat/0004497) and was half of it in CuCl (whose measured phonon we took from memory), and holes, edges of d or f bands and compounds of Pb, Bi or Po weren't tested."}, "notes": ["Spin–orbit coupling is left out. Where an edge is made of the levels of As, other than s levels, it can change that carrier's mass severalfold, and the other values change with the mass.", "Masses are in electron masses, at the polar phonons' energy from each band edge, and α is the Fröhlich coupling. The model leaves out short-range forces, which can trap a carrier whatever its α.", "The remaining notes are on the crystal's structure and ground state.", "The gap of a halide in r²SCAN is typically 25 to 35% too narrow, by our tests."], "caution": "Some of these results are doubtful; see the notes after them.", "values": {"electron_frohlich_coupling": null, "electron_polaron_binding_meV": null, "electron_polaron_mass_m_e": null, "hole_frohlich_coupling": null, "hole_polaron_binding_meV": null, "hole_polaron_mass_m_e": null, "mean_longitudinal_polar_phonon_meV": null}, "structure": {"cell": {"a": 10.519, "b": 6.346, "c": 11.949}, "sites": [["Ba", "4c", 0.2372, 0.25, 0.1105], ["B", "4c", 0.3602, 0.25, 0.4281], ["As", "4c", 0.4818, 0.25, 0.8009], ["F", "4c", 0.0773, 0.25, 0.815], ["F", "4c", 0.3245, 0.25, 0.3153], ["F", "4c", 0.3864, 0.25, 0.9202], ["F", "4c", 0.4927, 0.25, 0.4353], ["F", "8d", 0.0757, 0.0552, 0.6368], ["F", "8d", 0.115, 0.5555, 0.2427], ["F", "8d", 0.1888, 0.571, 0.9807]], "relaxed_in": "r²SCAN", "starting_structure": "a calculated one from the Materials Project"}, "ground_state": {"method": "r²SCAN", "program": "dft", "energy_above_hull_meV_per_atom": 0, "magnetic_order": "none"}, "notes_on_the_results": {"notes": ["A vibration at Γ is imaginary, at 35i cm⁻¹, so the crystal would distort. That vibration's kinetic energy is 99% F.", "ε∞ is 1.91. What follows is for the undistorted crystal, and leaves out any vibration that stays imaginary with the long wave's own field. By the others, 1/ε∞ − 1/ε₀, as a mean over directions, is 0.308. The longitudinal polar modes that screen most lie between 15 and 137 meV. One mean stands for them only roughly. Of all this, only ε∞ counts as a value.", "Electrons, at Γ: the conductivity mass is 1.3, and α uses ⟨√m⟩² = 1.3. Summed over the polar modes, α is 7.28, and with a mean phonon of 37 meV the length √(ħ/2mω) is 9.1 Å. The polaron is bound by 314 meV, and its mass is 23. The polaron's binding and mass are unsure, since so strongly coupled a carrier may well trap itself and hop, which a large polaron's model doesn't describe. None of these numbers for the electrons counts as a value, since the crystal would distort.", "Holes, at Γ: their bands are flat in some direction, so they have no mass, and the model doesn't apply."]}, "run_times": {"this_property": ["r²SCAN DFPT Γ-point phonons, permittivity and Born charges with their ground state (52 atoms, 12 k-points, further k-points of its own for the field's response): 3.9 min on 16 vCPUs (Intel Xeon).", "r²SCAN single point with band energies (52 atoms, 12 k-points, bands at 56 k-points): 38 s on 16 vCPUs (AMD EPYC).", "Together these used 72 vCPU-minutes."]}}